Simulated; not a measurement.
{"formula": "V2CoNi6", "space_group": "Fmmm", "property": "magnetic ground state among collinear orders", "method": {"name": "r²SCAN", "program": "dft", "known_error": "On metals of V to Ni other than oxides and halides in our tests, it told rightly whether a magnet has a net moment or is an antiferromagnet in 82 of 96, made strong magnets' net moments 14% too large on average, and gave moments to 13 of 22 that have no magnetic order. Its competing phases and elements may have used any of our builds. Put on one zero, their energies agreed within 0.13 meV per atom in nine of ten, but about one magnetic run in fifty ended in another state."}, "notes": ["The moments are spins alone, and a site's is that within a sphere whose radius is about 0.4 of its atom's shortest bond.", "A label such as Ni1 counts that element's sites, in the structure's order.", "r²SCAN puts the magnetic metals Cr, Fe and Co too low in energy beside many of their compounds, so one that has been made can seem unstable, most of all where that element is among its competing phases.", "Plain r²SCAN's moments in the antiferromagnetic metals that we tested were about right where the measured ones are large, but 1 to 2 μB too high where those are about 2 μB or less. Plain r²SCAN also gives moments, small or large, to many metals that have no magnetic order."], "caution": "Some of these results are doubtful; see the notes after them.", "structure": {"cell": {"a": 3.527, "b": 10.446, "c": 10.692}, "sites": [["V", "8i", 0, 0, 0.3439], ["Co", "4a", 0, 0, 0], ["Ni", "8h", 0, 0.3308, 0], ["Ni", "16m", 0, 0.1644, 0.1686]], "relaxed_in": "r²SCAN", "starting_structure": "a calculated one from the Alexandria database"}, "values": {"magnetic_order": "antiferromagnetic", "kind_of_order_is_decided_in_this_method": true, "net_moment_μB_per_formula_unit": 0.0, "site_moments_μB": {"V": [0.66, -0.66], "Co": [1.34, -1.34], "Ni1": [0.06, -0.06], "Ni2": [0.12, -0.12]}, "list_of_orders": [{"order": "the ground state's order (spins opposed in all of the Co–V pairs at 2.44 Å, none of the V–V pairs at 2.61 Å, all of the Co–V pairs at 5.51 Å and none at 5.55 Å)", "energy_meV_per_magnetic_atom": -5.4}, {"order": "spins opposed in all of the Co–V pairs at 2.44 Å, all of the V–V pairs at 2.61 Å, all of the Co–V pairs at 5.51 Å and all at 5.55 Å", "energy_meV_per_magnetic_atom": -4.7}, {"order": "spins opposed in all of the Co–V pairs at 2.44 Å, all of the V–V pairs at 2.61 Å, all of the Co–V pairs at 5.51 Å and none at 5.55 Å", "energy_meV_per_magnetic_atom": -1.4}, {"order": "parallel spins (0.5 μB on V)", "energy_meV_per_magnetic_atom": 0}, {"order": "Co opposed to V (spins opposed in all of the Co–V pairs at 2.44 Å, none of the V–V pairs at 2.61 Å, all of the Co–V pairs at 5.51 Å and all at 5.55 Å)", "energy_meV_per_magnetic_atom": 0.3}]}, "ground_state": {"method": "r²SCAN", "program": "dft", "energy_above_hull_meV_per_atom": 104}, "notes_on_the_results": {"notes": ["By their coarse meshes of k-points, the list's energies can be several meV off.", "Spins are opposed in all of the Co–V pairs at 2.43 Å and in none of the V–V pairs at 2.67 Å.", "This is the lowest state found from 14 collinear starts. The list's distances and energies, per V or Co atom, are from rougher runs with fewer k-points, on the structure relaxed from parallel spins. With the two compared states relaxed and with the full k-points, this state lies 15.0 meV per V or Co atom below parallel spins. The list leaves out further states, from +5.8 up."]}}